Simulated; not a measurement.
{"formula": "La6ScIn5", "space_group": "P2/m", "property": "orbital make-up of the electronic states", "method": {"name": "r²SCAN, with Löwdin's projections of the states", "program": "our DFT code", "known_error": "In our tests on 61 crystals, our DFT code and VASP agreed within 0.05 eV on a centre and 1 point on a share nine times in ten, but another choice of orbitals often changes a share by 10 to 60% of itself, and typically moves a centre by 0.1 eV, or by 0.3 for an early metal's d and 0.7 for a metal's p."}, "notes": ["Our DFT code projects the states on free atoms' orbitals, made orthogonal by Löwdin's method, and our own script averages over energy, so counts and shares are approximate.", "A shell's centre is the mean energy of the middle 80% of its filled states, over all its element's atoms, and its marks are the means around their 10% and 90% points. Its count includes its share of the bonds, so a formally empty shell has one too.", "Energies are from the Fermi level, and states are counted down to −12 eV, or −17 for La 5d, Sc 3d, In 5s and In 5p. A shell may have gaps between its marks, so its centre is a mean and needn't be a level. Weight in a distant band can pull a mark far out, and the centre too.", "Densities of states are of both spins, and are converged to about 5%, except beside narrow peaks and in dips. Those at the Fermi level are averaged over about 0.1 eV, so beside a steep edge they take in its tail.", "The rest of the states lies in shells that aren't named, such as most elements' outer s, or in no orbital, as between the atoms. Most metals' empty p shells aren't projected on, so their neighbours' counts and shares take in part of that weight.", "The d shells of La and Sc are wide enough to take in part of the neighbours' states, so their weight in the filled states and at the Fermi level can be too high.", "The f shell of La is empty in the free atom, so its count is mixed in from other states, and its weight in the filled states and at the Fermi level depends much on the projection.", "These states are calculated without spin–orbit coupling, which would split In 5p.", "The remaining notes are on the crystal's structure and ground state.", "r²SCAN can give a metal moments that are too large, or that the real one lacks, and can choose the wrong order."], "caution": "The crystal's structure or ground state is in some doubt; see the notes after the results.", "values": {"filled_shells": {"La 5d": {"electrons_per_atom": 2.2, "centre_eV": -1.51, "lower_mark_eV": -4.8, "upper_mark_eV": -0.3}, "La 4f": {"electrons_per_atom": 0.1, "centre_eV": -0.86, "lower_mark_eV": -2.8, "upper_mark_eV": -0.1}, "Sc 3d": {"electrons_per_atom": 1.5, "centre_eV": -0.83, "lower_mark_eV": -2.6, "upper_mark_eV": -0.1}, "In 5s": {"electrons_per_atom": 1.2, "centre_eV": -5.32, "lower_mark_eV": -6.3, "upper_mark_eV": -3.5}, "In 5p": {"electrons_per_atom": 2.0, "centre_eV": -1.45, "lower_mark_eV": -3.6, "upper_mark_eV": -0.4}}, "states_at_the_fermi_level_per_eV_per_atom": 0.8, "mean_states_per_eV_per_atom_in_ranges_from_the_fermi_level": {"−1.5 to 0 eV": 0.93, "−0.3 to 0 eV": 0.85, "0 to 0.3 eV": 1.0, "0 to 1.5 eV": 1.12}, "shares_at_the_fermi_level_percent": {"La 5d": 53, "In 5p": 19, "Sc 3d": 13, "La 4f": 7, "In 5s": 2, "the rest": 6}, "states_at_the_fermi_level_per_eV_per_atom_of_its_element": {"La 5d": 0.85, "La 4f": 0.1, "Sc 3d": 1.27, "In 5s": 0.041, "In 5p": 0.37}}, "structure": {"cell": {"a": 5.989, "b": 7.02, "c": 8.793, "beta": 97.33}, "sites": [["La", "2i", 0, 0.2654, 0], ["La", "4o", 0.2964, 0.2529, 0.6554], ["Sc", "1d", 0.5, 0, 0], ["In", "1e", 0.5, 0.5, 0], ["In", "2m", 0.2127, 0, 0.3054], ["In", "2n", 0.2039, 0.5, 0.3215]], "relaxed_in": "r²SCAN", "starting_structure": "a calculated one from the Alexandria database"}, "ground_state": {"method": "r²SCAN", "program": "our DFT code", "energy_above_hull_meV_per_atom": 66, "magnetic_order": "antiferromagnetic", "kind_of_order_is_decided_in_this_method": false}, "notes_on_the_results": {"notes": ["Within 1.5 eV of the Fermi level the density of states, per eV and atom and averaged over about 0.1 eV, is highest (1.59) at the upper end of that range. Within 1.5 eV of the Fermi level it is lowest (0.79) at −0.05 eV.", "The remaining notes are on the crystal's structure and ground state.", "The magnetic order is undecided, since the lowest states are too close to rank with confidence."]}, "run_times": {"this_property": ["Our DFT code, r²SCAN single point with density of states (24 atoms, 90 k-points, 440-point k-mesh for the density of states, spin-polarised): 9.9 min on 16 vCPUs (AMD EPYC)."]}}